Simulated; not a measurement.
{"formula": "MgMn2O4", "space_group": "I4_1/amd", "property": "surface energy and band edges", "of": {"face": "(1 1 0)", "terminations": ["half a plane of Mg, with 2 O at 0.91 Å beneath it as cut", "half a plane of Mg, with 2 O at 0.91 Å beneath it as cut"], "pattern": "2 of 2 that end so"}, "method": {"name": "r²SCAN+U (U = 1.7 eV on Mn) on a slab, with HSE06 for the band edges that are marked so", "program": "dft"}, "notes": ["The cut leaves half of one plane on each side, and a face that ends in a whole plane can have very different values.", "The cut breaks 10.5 Mn–O (1.92 Å) and 5.3 Mg–O (1.98 Å) bonds per nm², for the two new faces together.", "The slab's two sides end in the same planes, but their atoms may lie differently, so its energy and stress are their means, and any pair of numbers has one for each.", "The slab is bare and stoichiometric. A learned potential (PET-OMat) chose its cut and starting positions, from which r²SCAN+U relaxed it, with its middle held.", "The remaining notes are on the crystal's structure and ground state.", "In our tests on oxides, the gap in r²SCAN with a U missed measured ones by 0.5 eV on average, and was about as often too wide as too narrow.", "r²SCAN+U can choose the wrong magnetic order, or give one to a crystal that really has none."], "caution": "Some of these results are doubtful; see the notes after them.", "values": {"mean_surface_energy_J_per_m2": null, "ionisation_energy_eV": null, "electron_affinity_eV": null}, "structure": {"origin_choice": 2, "cell": {"a": 5.727, "c": 9.332}, "sites": [["Mg", "4a", 0, 0.75, 0.125], ["Mn", "8d", 0, 0, 0.5], ["O", "16h", 0, 0.0243, 0.2538]], "relaxed_in": "r²SCAN+U (U = 1.7 eV on Mn)", "starting_structure": "a measured one from the Crystallography Open Database", "slab": {"atoms": 140, "thickness_A": 20.2, "surface_cell": {"a": 6.19, "b": 12.38, "gamma": 82.1}}}, "ground_state": {"method": "r²SCAN+U", "program": "dft", "energy_above_hull_meV_per_atom": 0, "magnetic_order": "antiferromagnetic"}, "notes_on_the_results": {"notes": ["The slab, or the cell that it's set against, may not have kept the crystal's state of spins and orbitals, since the slab has under a quarter of that cell's gap. So its figures are unreliable, and none is given as a value.", "In the slab's middle, the orbitals that have a U started from the crystal's own filling. Near its faces they went on from a thinner slab's, which had started from that too. The free atoms were slightly shaken. Some or all of the outer Mn ions ended in another filling than the crystal's. The outer ions' other fillings weren't searched, and one may lie lower.", "The remaining notes are on the crystal's structure and ground state.", "In its magnetic order, a distortion strains the crystal by up to 0.3%, which is averaged out in the structure that is given."], "on_the_method": {"known_error": "None applies, since it gives no value."}}, "run_times": {"this_property": ["The learned potential PET-OMat, first guess at the structure, which DFT may not use (14 atoms): 7 s on 4 vCPUs (Intel Xeon).", "The learned potential PET-OMat, screening and relaxations of candidate slabs, 3 runs (at most 96 atoms): from 77 s (1 face) to 5.8 min (13 faces) on 16 vCPUs, summing to 11 min.", "r²SCAN+U relaxation in a fixed cell, 14 runs (spin-polarised): from 17 s (14 atoms, 72 k-points, 5 steps) to 10 min (84 atoms, 28 k-points, cell with vacuum, 6 steps) on 16 vCPUs (AMD EPYC), summing to 48 min.", "r²SCAN+U single point, 23 runs (spin-polarised): from 15 s (28 atoms, 54 k-points) to 13 min (70 atoms, 81 k-points, cell with vacuum) on 16 vCPUs (AMD EPYC), summing to 72 min.", "r²SCAN+U single point, 2 runs (14 atoms, spin-polarised): 20 s (72 k-points) and 24 s (96 k-points) on 4 vCPUs (AMD EPYC).", "r²SCAN+U single point, 3 runs (spin-polarised, cell with vacuum): from 6.6 min (84 atoms, 60 k-points) to 66 min (140 atoms, 45 k-points) on 32 vCPUs (AMD EPYC), summing to 79 min.", "r²SCAN+U single point with band energies, 3 runs (spin-polarised, cell with vacuum): from 10 min (140 atoms, 9 k-points, bands at 20 k-points) to 13 min (84 atoms, 60 k-points, bands at 22 k-points) on 16 vCPUs (AMD EPYC), summing to 35 min.", "r²SCAN+U single point with band energies (14 atoms, 4×4×4 k-mesh, bands at 1 k-point, spin-polarised): 13 s on 4 vCPUs (AMD EPYC).", "HSE06 single point with band energies (14 atoms, 4×4×4 k-mesh, bands at 4 k-points, spin-polarised): 1.9 min on 16 vCPUs (Intel Xeon).", "HSE06 single point, 2 runs (84 atoms, spin-polarised, cell with vacuum): 69 min (4 k-points) and 1.7 h (6 k-points) on 32 vCPUs (AMD EPYC).", "HSE06 single point, unfinished (56 atoms, 8 k-points, spin-polarised, cell with vacuum): 10 h on 16 vCPUs (AMD EPYC).", "Together these used 338 vCPU-hours.", "These runs were for 6 cuts of its faces together."]}}